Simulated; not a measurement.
{"formula": "FeIn(BO3)2", "space_group": "R-3", "property": "dielectric response", "method": {"name": "r²SCAN+U (U = 2.5 eV on Fe) finite displacements for the vibrations and the Born charges, by forces and Berry phases, and HSE06 perturbation theory for the electronic permittivity, at 0 K, in its magnetic order and averaged over that order's domains", "program": "dft", "known_error": "In our tests of this method on magnetic insulators in which HSE06 gave a value, most of them with a U, the electronic permittivity was typically 5% from the measured one (12 crystals, whose mean errors reached 10%), and the static one typically 7% (15, many measured at room temperature, whose mean errors reached 21%)."}, "notes": ["Perturbation theory here doesn't take r²SCAN with spin, so the electronic permittivity is HSE06's, on the same structure.", "The indices and the reflectance, at normal incidence, hold well below the gap and above the vibrations, and the polarisability is by Clausius and Mossotti's relation. A single permittivity is a mean over directions, and the single index and the reflectance follow from the mean electronic permittivity. The principal indices are listed lowest first, and the birefringence is their spread.", "Tensors have x along a and y in the plane of a and b, and a Born tensor is that of the atom at its site's listed position, with a row for each direction of the field.", "The listed frequencies are harmonic, at Γ and transverse, with each degenerate set given once. Stability away from Γ wasn't calculated.", "The remaining notes are on the crystal's structure and ground state.", "In our tests on oxides, the gap in r²SCAN with a U missed measured ones by 0.5 eV on average, and was about as often too wide as too narrow.", "r²SCAN+U can choose the wrong magnetic order, or give one to a crystal that really has none."], "structure": {"cell": {"a": 4.74, "c": 15.019}, "sites": [["Fe", "3a", 0, 0, 0], ["In", "3b", 0, 0, 0.5], ["B", "6c", 0, 0, 0.2541], ["O", "18f", 0.0162, 0.2981, 0.7468]], "relaxed_in": "r²SCAN+U (U = 2.5 eV on Fe)", "starting_structure": "a calculated one, made by putting other elements into a structure from the Materials Project or the Crystallography Open Database and relaxing it with the learned potential PET-OMat"}, "values": {"static_permittivity": 10.9, "electronic_permittivity": 3.78, "ionic_permittivity": 7.11, "refractive_index": 1.94, "principal_refractive_indices": [1.87, 1.979, 1.979], "birefringence": 0.109, "reflectance_below_the_gap": 0.103, "electronic_polarisability_Å3_per_formula_unit": 11.2, "static_permittivity_tensor": [[10.9, 0, 0], [0, 10.9, 0], [0, 0, 10.8]], "electronic_permittivity_tensor": [[3.92, 0, 0], [0, 3.92, 0], [0, 0, 3.5]], "born_charges_e": [{"site": "Fe", "mean": 3.78, "tensor": [[3.85, -0.14, 0], [0.14, 3.85, 0], [0, 0, 3.64]]}, {"site": "In", "mean": 3.64, "tensor": [[3.52, -0.08, 0], [0.08, 3.52, 0], [0, 0, 3.9]]}, {"site": "B", "mean": 2.33, "tensor": [[3.09, 0.17, 0], [-0.17, 3.09, 0], [0, 0, 0.8]]}, {"site": "O", "mean": -2.01, "tensor": [[-1.85, 0.29, 0.41], [0.33, -2.67, 0.39], [0.37, 0.27, -1.52]]}], "infrared_active_frequencies_cm-1": [181, 196, 252, 293, 351, 406, 657, 710, 943, 1227], "permittivity_that_each_adds": [0.82, 1.75, 1.0, 0.16, 2.05, 0.31, 0.13, 0.22, 0.0, 0.68], "other_optical_frequencies_cm-1": [252, 328, 370, 488, 636, 741, 937, 1235], "highest_polar_longitudinal_frequency_cm-1": 1391}, "ground_state": {"method": "r²SCAN+U", "program": "dft", "energy_above_hull_meV_per_atom": 3, "magnetic_order": "antiferromagnetic"}, "notes_on_the_results": {"notes": ["Of the 7.11 that the ions add to the mean permittivity, 2.05 comes from the vibration at 351 cm⁻¹ (kinetic energy 65% O and 20% Fe), 1.75 from that at 196 cm⁻¹ (57% O and 37% In) and 1.00 from that at 252 cm⁻¹ (51% O and 40% Fe). The lowest vibration that adds 0.1 or more is at 181 cm⁻¹ (43% In, 35% O and 20% Fe), and adds 0.82. The polar vibrations' mean frequency, weighted by what each adds and taken over inverse squares, is 257 cm⁻¹.", "The lowest optical vibration's kinetic energy is 43% In, 35% O and 20% Fe, and the highest one's 76% B and 24% O.", "The structure's symmetry forbids piezoelectricity.", "For comparison, the crystal was relaxed again and calculated wholly in PBEsol, with a U of 3.5 eV on Fe. Its volume there is 0.1% smaller. Its gap on the k-mesh is then 2.01 eV. That gives a mean electronic permittivity of 4.58 and a static one of 12.4, with the lowest vibration at 173 cm⁻¹. That relaxation, and any run in PBEsol with phonons or Berry phases, count in this record's times, but not in its values."]}, "run_times": {"this_property": ["r²SCAN+U finite-difference Γ-point phonons with their ground state (20 atoms, 72 k-points, spin-polarised): 3.9 min on 16 vCPUs (AMD EPYC).", "r²SCAN+U single point with Berry-phase polarisation, 31 runs (20 atoms, 120 k-points, spin-polarised): 10 to 24 s each on 16 vCPUs (AMD EPYC), summing to 9.9 min.", "HSE06 single point (20 atoms, 24 k-points, spin-polarised): 15 s on 16 vCPUs (AMD EPYC).", "HSE06 DFPT permittivity and Born charges with their ground state (20 atoms, 24 k-points, further k-points of its own for the field's response, spin-polarised): 4.1 min on 16 vCPUs (AMD EPYC).", "PBEsol+U single point (20 atoms, 48 k-points, spin-polarised): 15 s on 4 vCPUs (AMD EPYC).", "PBEsol+U single point (20 atoms, 216 k-points, spin-polarised): 17 s on 16 vCPUs (AMD EPYC).", "PBEsol+U relaxation (20 atoms, 48 k-points, spin-polarised, 5 steps): 13 s on 16 vCPUs (AMD EPYC).", "PBEsol+U single point with band energies, 3 runs (20 atoms, 216 k-points, spin-polarised): from 15 s (bands at 17 k-points) to 38 s (bands at 196 k-points) on 16 vCPUs (AMD EPYC), summing to 77 s.", "PBEsol+U DFPT Γ-point phonons, permittivity and Born charges with their ground state (20 atoms, 72 k-points, further k-points of its own for the field's response, spin-polarised): 72 s on 16 vCPUs (AMD EPYC).", "Together these used 5.6 vCPU-hours."]}}